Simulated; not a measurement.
{"formula": "Hf2NiP2", "space_group": "P6_3/mmc", "property": "relaxed structure and formation energy", "method": {"name": "r²SCAN", "program": "dft", "known_error": "On compounds other than oxides and halides in our tests, it missed measured formation enthalpies by 0.06 eV per atom and volumes by 1.6% on average. Its competing phases and elements may have used any of our builds. Put on one zero, their energies agreed within 0.13 meV per atom in nine of ten, but about one magnetic run in fifty ended in another state."}, "notes": ["A learned potential took the relaxation's first steps, and DFT finished it. No distortion of lower symmetry was looked for, except any that an order of spins or orbitals brings, so the crystal may be unstable against one.", "The values with spin–orbit coupling rest on a further run, with no atom moved. All the others leave it out.", "The hull is built from a list of measured and predicted phases of these elements, in the same method. Most of those were relaxed by a learned potential and then loosely by DFT, which in a few left the potential's cell as it was.", "In our tests the cohesive energies of 22 transition metals missed by 0.4 eV per atom on average, and a compound carries its elements' errors in proportion.", "The states at the Fermi level are averaged over about 0.1 eV.", "A label such as P1 counts that element's sites, in the structure's order.", "The formation energy is relative to hcp Hf, ferromagnetic fcc Ni and black P (measured enthalpies usually start from red P or else from white P, which lies higher).", "Our list of phases has no other structure of this formula, so none was compared."], "values": {"formation_energy_eV_per_atom": -1.292, "energy_above_hull_meV_per_atom": 0, "cohesive_energy_eV_per_atom": 6.12, "band_gap_eV": 0.0, "states_at_fermi_level_per_eV_per_atom": 0.14, "unenhanced_sommerfeld_coefficient_mJ_per_K2_per_mol_of_atoms": 0.33, "density_g_per_cm3": 10.21, "volume_Å3_per_atom": 15.54, "magnetic_order": "none", "formation_energy_with_spin_orbit_eV_per_atom": -1.289, "band_gap_with_spin_orbit_eV": 0.0, "states_at_fermi_level_with_spin_orbit_per_eV_per_atom": 0.14, "dimensions_of_bonding": 3, "is_polar": false, "nearest_neighbours_Å": {"Ni–P": 2.15, "Hf–P": 2.58}, "neighbours": {"Hf": "6 P (3 at 2.58 and 3 at 2.81 Å), 3 Ni at 2.81 Å and 10 Hf (3 at 3.56, 1 at 3.61 and 6 at 3.73 Å) [HfP₆ octahedron, angles 83 to 93°]", "Ni": "3 P at 2.15 Å and 6 Hf at 2.81 Å [NiP₃ trigonal plane]", "P1": "6 Hf at 2.58 Å", "P2": "3 Ni at 2.15 Å and 6 Hf at 2.81 Å"}, "shortest_distances_of_other_pairs_Å": {"Ni–Ni": 3.73}, "lowest_mixture_of_other_formulas": [{"formula": "HfNiP", "space_group": "P-6m2", "share_of_atoms": 0.6, "formation_energy_eV_per_atom": -1.16, "structure_is_from": "Alexandria"}, {"formula": "HfP", "space_group": "P6_3/mmc", "share_of_atoms": 0.4, "formation_energy_eV_per_atom": -1.437, "structure_is_from": "the Materials Project"}], "energy_above_that_mixture_meV_per_atom": -21}, "structure": {"cell": {"a": 3.728, "c": 12.908}, "sites": [["Hf", "4f", "1/3", "2/3", 0.61], ["Ni", "2b", 0, 0, 0.25], ["P", "2a", 0, 0, 0], ["P", "2c", "1/3", "2/3", 0.25]], "relaxed_in": "r²SCAN", "before_relaxation": {"source": "a calculated one from the Alexandria database", "space_group": "P6_3/mmc", "cell": {"a": 3.757, "c": 12.857}, "sites": [["Hf", "4f", "1/3", "2/3", 0.6095], ["Ni", "2b", 0, 0, 0.25], ["P", "2a", 0, 0, 0], ["P", "2c", "1/3", "2/3", 0.25]]}}, "notes_on_the_results": {"notes": ["Through its 6 P, Hf shares a face with 1 Hf, edges with 9 Hf and 3 Ni, and corners with 9 Hf (Hf–P–Hf 135 to 180°) and 3 Ni. Through its 3 P, Ni shares edges with 6 Hf, and corners with 6 Hf and 6 Ni (Ni–P–Ni 120°).", "The relaxed crystal is itself among the listed phases, one built by analogy with a form of Zr₂NiP₂.", "No lower state came from starting with parallel spins.", "Its electrons could fill whole bands, but these overlap the next by at least 0.76 eV."]}, "run_times": {"relaxation_and_ground_state": ["The learned potential PET-OMat, first guess at the structure, which DFT may not use (10 atoms): 9 s on 4 vCPUs (AMD EPYC).", "r²SCAN single point, 5 runs (10 atoms): from 10 s (300 k-points, light settings) to 20 s (676 k-points) on 4 vCPUs (AMD EPYC), summing to 75 s.", "r²SCAN relaxation (10 atoms, 300 k-points, 5 steps): 17 s on 4 vCPUs (AMD EPYC).", "r²SCAN single point with band energies (10 atoms, 363 k-points, bands at 124 k-points): 8 s on 16 vCPUs (AMD EPYC).", "r²SCAN single point with density of states (10 atoms, 192 k-points, 1,536-point k-mesh for the density of states): 22 s on 4 vCPUs (AMD EPYC).", "r²SCAN+SOC single point with density of states (10 atoms, 192 k-points, 1,536-point k-mesh for the density of states): 19 s on 16 vCPUs (AMD EPYC).", "Together these used 15 vCPU-minutes."]}}